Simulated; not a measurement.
{"formula": "Cs2CdGe3S8", "space_group": "P2_12_12_1", "property": "the band gap in the modified Becke–Johnson potential, a semilocal stand-in for a hybrid", "method": {"name": "the mBJ potential, starting from the crystal as relaxed in r²SCAN+rVV10", "program": "VASP 6.6.1", "run_in": "mBJ", "in_general": "Tran and Blaha's potential (2009) is made for gaps. It is self-consistent on the ground state's structure and magnetic order, without spin–orbit coupling. In our tests against measured gaps, it erred by 0.2 eV without bias for 29 common s–p semiconductors, where r²SCAN was 0.55 too low. mBJ averaged 0.7 too low for wide-gap insulators, 0.4 for empty d shells and 1.3 for copper(I). Open d shells can be far off. VASP gives the potential and its levels, and our own scripts find the band edges.", "caveats": ["The authors of mBJ fitted its two parameters to the measured band gaps of 23 solids, and this crystal may have been among them."]}, "values": {"band_gap_in_mBJ_in_eV": 3.31, "excess_of_the_least_direct_gap_over_the_band_gap_in_mBJ_in_eV": 0}, "structure": {"cell": {"a": 7.422, "b": 12.317, "c": 17.122}, "sites": [["Cs", "4a", 0.2314, 0.1901, 0.3485], ["Cs", "4a", 0.2466, 0.1273, 0.9469], ["Cd", "4a", 0.026, 1, 0.6527], ["Ge", "4a", 0.0258, 0.5291, 0.3455], ["Ge", "4a", 0.2339, 0.5503, 0.6762], ["Ge", "4a", 0.2398, 0.5582, 0.017], ["S", "4a", 0.0025, 0.1216, 0.7713], ["S", "4a", 0.0056, 0.4186, 0.2383], ["S", "4a", 0.0088, 0.1201, 0.5319], ["S", "4a", 0.0095, 0.4094, 0.4477], ["S", "4a", 0.2137, 0.1309, 0.1506], ["S", "4a", 0.2153, 0.3744, 0.6377], ["S", "4a", 0.2317, 0.382, 0.0539], ["S", "4a", 0.2369, 0.3696, 0.8428]], "relaxed_in": "r²SCAN+rVV10", "starting_structure": "a measured one from the Crystallography Open Database"}, "notes_on_the_results": {"notes": ["Band gap in mBJ, by VASP, on the structure that r²SCAN+rVV10 gave: 3.31 eV, direct, at a point near k = (0, 0.33, 0). Here k is in the reciprocal axes of the conventional cell.", "The potential's strength c, which follows from the cell's mean of |∇ρ|/ρ, is 1.29. Becke and Johnson's own potential has c = 1.", "Band gap in r²SCAN+rVV10 itself, by our DFT code in the ground state: 2.69 eV, direct, at a point near k = (0, 0.22, 0)."]}, "run_times": {"this_calculation": ["VASP, mBJ ground state and band-edge search (56 atoms, 8 k-points): 2.1 h on 16 vCPUs (Intel Xeon)."]}}